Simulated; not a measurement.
{"film": "amorphous In–Ga oxide (In:Ga = 1:1)", "defect": "an oxygen vacancy", "method": "Plane-wave PAW DFT in VASP 6.6.1, with the potentials In_d, Ga_d_GW, Zn, O and H, at 450 eV, in a periodic amorphous cell of about 72 metal atoms, made self-consistent at the one k-point (¼, ¼, ¼). Each run begins with a rough one in PBEsol, which in a charged cell gives a BRMIX warning, as it starts from neutral atoms. Every run is a single point at a structure that r²SCAN relaxed in our DFT code, in a cell that a learned potential had quenched. A defect's structure is a minimum from a search about one site. It needn't be the lowest there, nor its charge the stable one. The cell has one defect for about 100 O, and a uniform background cancels any charge. Its O are matched to the perfect film's by the least movement, which also names any vacant site, and a distance from the defect is from the nearest of that site and its H. r²SCAN and LAK are meta-GGAs, and HSE06 is a screened hybrid. A hyperfine coupling, as ESR or ENDOR sees it, is between the cell's one unpaired electron and a nucleus, with the atoms at rest, scalar relativity and no spin–orbit coupling. It has an isotropic (Fermi contact) part and a dipolar one, and its principal values include both. The core's polarisation is included for O, and left out for the metals. The nuclear g-factors are 5.586 for ¹H, −0.758 for ¹⁷O, 1.231 for ¹¹⁵In, 1.344 for ⁶⁹Ga and 0.350 for ⁶⁷Zn, from PySCF's table. An atom's spin is that within its own sphere, so the atoms' spins add up to less than one, and H's small sphere holds only about 37% of a neutral H atom's. The spread is the share of the atoms over which the spin lies, by the participation ratio of their spins' sizes. The pattern's standard deviation is that in field of all the ESR lines together, resolved splittings included, from the couplings of all the cell's In, Ga and H, taken as those isotopes, over all directions, at a g of 2 and in a much greater field. It isn't one line's width, and where one nucleus gives most of it, ESR may see separate lines. In, Ga and Zn count as bonded to O within 2.65, 2.35 and 2.5 Å, and to H within 2.45, 2.2 and 2.25, and H to O within 1.3. Sites with no such form, which can be most of them, give no value. Two sites that lead to one form count once, and a quantity is over those that have it in all its methods.", "film's_making": "The film is modelled by 8 cubic, periodic and stoichiometric cells of 180 atoms, with no surface and no hydrogen of their own. A learned potential cooled each from a melt, at 10 K/ps from 1,900 to 700 K, at no pressure. r²SCAN relaxed the cells to zero pressure, though a cube keeps a shear stress of about 1 GPa, and aged them: it put a vacancy (neutral, and +2) or a proton at each O, or a hydride beside each metal atom, relaxed, undid that and relaxed again, and kept any form that was over 0.04 eV lower with no O–O or metal–metal bond. A wider search can still find lower ones. A sputtered or ALD film isn't made so, and its structure may differ.", "known_errors": "Such a form is almost never the stable one, and many sites have none. Of about 2,100, 99% lay over the mean of the two neighbouring charges in HSE06, and a neutral H atom by 1.7 to 3.2 eV. In eight small radicals in r²SCAN, each element's largest principal values were on average within 3% of those of PySCF with all electrons. In another, whose spin lies in a p orbital of O, r²SCAN's isotropic part there was 50% too large, and HSE06's 4%. At a Zn with spin in its d shell, the core's term that is left out can exceed the isotropic coupling. In six defects' cells in r²SCAN, four k-points moved the largest isotropic coupling by at most 3%, though in three the gap closed, so a larger cell, which wasn't tried, might not hold the electron so. LAK's and HSE06's values are at r²SCAN's structure, and would differ at their own. No second code has repeated a film.", "lab_check": "Against the largest principal values at ten nuclei, of interstitial Zn in ZnSe, H in CaF₂, muonium in MgO and the radicals ZnH, GaO and InO, HSE06's median miss was 5%, with eight within 30%, which passes our bars of 15% and three quarters. r²SCAN's was 5%, and LAK's 6%. But the only Ga and In among them, in GaO and InO, were 46 and 68% too small in HSE06, 30 and 44% in r²SCAN, and 10 and 12% in LAK. We found no measured coupling of a vacancy, or in a film.", "summary_of": "Hyperfine couplings", "density_g/cm³": 6.02, "cells": 8, "the standard deviation of the whole ESR pattern at charge +1, in mT": {"values": 27, "how_many_of_those_are_of_a_form_that": {"lies over another that a wider search found at its site": 8, "is shallow in r²SCAN, and may ionise in a larger cell": 7, "relaxes to another structure in HSE06": 1}, "mean": {"r²SCAN": 220.6, "LAK": 220.5, "HSE06": 231.3}, "standard_deviation": {"r²SCAN": 194.9, "LAK": 200.3, "HSE06": 205.8}, "least": {"r²SCAN": 48.5, "LAK": 48.1, "HSE06": 48.1}, "most": {"r²SCAN": 784.3, "LAK": 806.5, "HSE06": 819.3}}, "¹¹⁵In's isotropic coupling at the metal with the most spin at charge +1, in MHz": {"values": 12, "how_many_of_those_are_of_a_form_that": {"lies over another that a wider search found at its site": 3, "is shallow in r²SCAN, and may ionise in a larger cell": 1}, "mean": {"r²SCAN": 3575, "LAK": 3603, "HSE06": 3772}, "standard_deviation": {"r²SCAN": 2017, "LAK": 2111, "HSE06": 2117}, "least": {"r²SCAN": 1972, "LAK": 1949, "HSE06": 2042}, "most": {"r²SCAN": 7640, "LAK": 7858, "HSE06": 7983}}, "⁶⁹Ga's isotropic coupling at the metal with the most spin at charge +1, in MHz": {"values": 15, "how_many_of_those_are_of_a_form_that": {"is shallow in r²SCAN, and may ionise in a larger cell": 6, "lies over another that a wider search found at its site": 5, "relaxes to another structure in HSE06": 1}, "mean": {"r²SCAN": 1703, "LAK": 1774, "HSE06": 1758}, "standard_deviation": {"r²SCAN": 741, "LAK": 804, "HSE06": 801}, "least": {"r²SCAN": 728, "LAK": 723, "HSE06": 686}, "most": {"r²SCAN": 3431, "LAK": 3628, "HSE06": 3635}, "mean_by_the_atom's_neighbours,_or_for_a_hydroxyl's_H_by_its_O's": {"3 O (12 values)": {"r²SCAN": 1790, "LAK": 1868, "HSE06": 1842}, "4 O (3 values)": {"r²SCAN": 1353, "LAK": 1399, "HSE06": 1421}}}}